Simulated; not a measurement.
{"formula": "CaFe4P12", "space_group": "Im-3", "property": "relaxed structure and formation energy", "method": {"name": "r²SCAN", "program": "dft", "known_error": "On magnetic metals in our tests, it missed measured formation enthalpies by 0.08 eV per atom and volumes by 2% on average. Its competing phases and elements may have used any of our builds. Put on one zero, their energies agreed within 0.13 meV per atom in nine of ten, but about one magnetic run in fifty ended in another state."}, "notes": ["A learned potential took the relaxation's first steps, and DFT finished it. No distortion of lower symmetry was looked for, except any that an order of spins or orbitals brings, so the crystal may be unstable against one.", "The hull is built from a list of measured and predicted phases of these elements, in the same method. Most of those were relaxed by a learned potential and then loosely by DFT, which in a few left the potential's cell as it was.", "In our tests the cohesive energies of 22 transition metals missed by 0.4 eV per atom on average, and a compound carries its elements' errors in proportion.", "The states at the Fermi level are averaged over about 0.1 eV.", "Our list of phases has no other structure of this formula, so none was compared.", "r²SCAN puts the magnetic metals Cr, Fe and Co too low in energy beside many of their compounds, so one that has been made can seem unstable, most of all where that element is among its competing phases. In our tests, the formation energies of CoSb, Co₂P, Zr₂Co, HfCo₂, FeGe, FeSi and Cr₃Si lay about 0.1 to 0.2 eV per atom above measured ones, but those of Pt's alloys with Cr or Fe (CrPt₃, FePt, FePt₃ and Fe₃Pt) lay about as far below."], "caution": "Some of these results are doubtful; see the notes after them.", "structure": {"cell": {"a": 7.782}, "sites": [["Ca", "2a", 0, 0, 0], ["Fe", "8c", 0.25, 0.25, 0.25], ["P", "24g", 0, 0.1489, 0.3529]], "relaxed_in": "r²SCAN", "before_relaxation": {"source": "a calculated one from the Alexandria database", "space_group": "Im-3", "cell": {"a": 7.795}, "sites": [["Ca", "2a", 0, 0, 0], ["Fe", "8c", 0.25, 0.25, 0.25], ["P", "24g", 0, 0.1505, 0.3537]]}}, "values": {"formation_energy_eV_per_atom": -0.474, "energy_above_hull_meV_per_atom": 30, "cohesive_energy_eV_per_atom": 4.08, "band_gap_eV": 0.0, "states_at_fermi_level_per_eV_per_atom": 0.43, "unenhanced_sommerfeld_coefficient_mJ_per_K2_per_mol_of_atoms": 1.01, "density_g_per_cm3": 4.48, "volume_Å3_per_atom": 13.86, "magnetic_order": "ferromagnetic", "kind_of_order_is_decided_in_this_method": true, "net_moment_μB_per_formula_unit": 1.63, "dimensions_of_bonding": 3, "is_polar": false, "nearest_neighbours_Å": {"Fe–P": 2.25, "Ca–P": 2.98}, "neighbours": {"Ca": "12 P at 2.98 Å [distorted CaP₁₂ icosahedron]", "Fe": "6 P at 2.25 Å [FeP₆ octahedron, angles 83 to 97°]", "P": "2 Fe at 2.25 Å, 2 P at 2.29 and 2.32 Å and 1 Ca at 2.98 Å"}, "shortest_distances_of_other_pairs_Å": {"Ca–Fe": 3.37, "Fe–Fe": 3.89}, "lowest_mixture_of_other_formulas": [{"formula": "FeP2", "space_group": "Pnnm", "share_of_atoms": 0.494, "formation_energy_eV_per_atom": -0.433, "structure_is_from": "the Materials Project"}, {"formula": "FeP4", "space_group": "C2/c", "share_of_atoms": 0.353, "formation_energy_eV_per_atom": -0.353, "structure_is_from": "the Materials Project"}, {"formula": "Ca5P8", "space_group": "C2/m", "share_of_atoms": 0.153, "formation_energy_eV_per_atom": -1.081, "structure_is_from": "the Materials Project"}], "energy_above_that_mixture_meV_per_atom": 30}, "notes_on_the_results": {"notes": ["Through its 12 P, Ca shares faces with 8 Fe. Through its 6 P, Fe shares faces with 2 Ca, and corners with 6 Fe (Fe–P–Fe 120°).", "The formation energy is relative to fcc Ca, ferromagnetic bcc Fe and black P (measured enthalpies usually start from red P or else from white P, which lies higher).", "The relaxed crystal is itself among the listed phases, one built by analogy with a form of CaFe₄Sb₁₂.", "DFT often gives a metal weak moments that the real one lacks, so this one's may not be real."]}, "run_times": {"relaxation_and_ground_state": ["The learned potential PET-OMat, first guess at the structure, which DFT may not use (17 atoms): 12 s on 4 vCPUs (AMD EPYC).", "r²SCAN single point, 6 runs (17 atoms): from 8 s (6×6×6 k-mesh, light settings) to 17 s (6×6×6 k-mesh, spin-polarised, light settings) on 4 vCPUs (AMD EPYC), summing to 70 s.", "r²SCAN single point, 10 runs (spin-polarised): from 10 s (34 atoms, 54 k-points, light settings) to 67 s (34 atoms, 256 k-points) on 16 vCPUs (AMD EPYC), summing to 4.1 min.", "r²SCAN relaxation, 3 runs: from 8 s (17 atoms, 6×6×6 k-mesh, 5 steps) to 3.5 min (34 atoms, 96 k-points, spin-polarised, 10 steps) on 16 vCPUs (AMD EPYC), summing to 3.9 min.", "r²SCAN single point with band energies (17 atoms, 8×8×8 k-mesh, bands at 57 k-points, spin-polarised): 22 s on 16 vCPUs (AMD EPYC).", "Together these used 2.3 vCPU-hours."]}}